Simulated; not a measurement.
{"formula": "La2ScSn2", "space_group": "Immm", "property": "magnetic ground state among collinear orders", "method": {"name": "r²SCAN", "program": "dft", "known_error": "On metals with no moment on V to Ni or in an f shell in our tests, it told rightly whether a magnet has a net moment or is an antiferromagnet in 4 of 7, gave moments to 7 of 18 that have no magnetic order, and made weak magnets' moments several times too large. Its competing phases and elements may have used any of our builds. Put on one zero, their energies agreed within 0.13 meV per atom in nine of ten, but about one magnetic run in fifty ended in another state."}, "notes": ["The moments are spins alone, and a site's is that within a sphere whose radius is about 0.4 of its atom's shortest bond.", "The values with spin–orbit coupling rest on a further run, with no atom moved and the spins started along c. All the others leave it out.", "r²SCAN can give a metal moments that are too large, or that the real one lacks, and can choose the wrong order."], "caution": "Some of these results are doubtful; see the notes after them.", "structure": {"cell": {"a": 4.616, "b": 6.715, "c": 9.936}, "sites": [["La", "4i", 0, 0, 0.2969], ["Sc", "2b", 0, 0.5, 0.5], ["Sn", "4g", 0, 0.2727, 0]], "relaxed_in": "r²SCAN", "starting_structure": "a calculated one from the Alexandria database"}, "values": {"magnetic_order": "antiferromagnetic", "kind_of_order_is_decided_in_this_method": true, "net_moment_μB_per_formula_unit": 0.0, "site_moments_μB": {"La": [0.14, -0.14], "Sc": [0.35, -0.35]}, "with_spin_orbit": {"sizes_of_spin_moments_μB": {"Sc": 0.35}}, "without_it_on_the_same_k_points": {"sizes_of_spin_moments_μB": {"Sc": 0.35}}, "list_of_orders": [{"order": "the ground state's order (spins opposed in none of the Sc–Sc pairs at 4.62 Å, half at 6.42 Å and all at 6.76 Å)", "energy_meV_per_magnetic_atom": -27}, {"order": "parallel spins (0.2 μB on La)", "energy_meV_per_magnetic_atom": 0}, {"order": "spins opposed in all of the Sc–Sc pairs at 4.62 Å, half at 6.42 Å and all at 6.76 Å (no moment on La)", "energy_meV_per_magnetic_atom": 2.0}, {"order": "spins opposed in all of the Sc–Sc pairs at 4.62 Å, half at 6.42 Å and none at 6.76 Å", "energy_meV_per_magnetic_atom": 48}]}, "ground_state": {"method": "r²SCAN", "program": "dft", "energy_above_hull_meV_per_atom": 49}, "notes_on_the_results": {"notes": ["By their coarse meshes of k-points, the list's energies can be several meV off.", "Spins are parallel out to 4.62 Å, and opposed in half of the Sc–Sc pairs at 6.43 Å and in all at 6.72 Å. The spins form alternating (011) layers, 5.6 Å apart.", "This is the lowest state found from 12 collinear starts. The list's distances and energies, per Sc, are from rougher runs with fewer k-points, on the structure relaxed from parallel spins. With the two compared states relaxed and with the full k-points, this state lies 30 meV per Sc below parallel spins. The list leaves out further states, from +56 up.", "In its magnetic order, a distortion strains the crystal by up to 0.2%, which is averaged out in the structure that is given."]}}